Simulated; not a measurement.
{"formula": "Ti4C3P", "space_group": "P6_3/mmc", "property": "relaxed structure and formation energy", "method": {"name": "r²SCAN", "program": "dft", "known_error": "On alloys and other crystals with few anions or none in our tests, it missed measured formation enthalpies by 0.05 eV per atom and volumes by 1.5% on average. Its competing phases and elements may have used any of our builds. Put on one zero, their energies agreed within 0.13 meV per atom in nine of ten, but about one magnetic run in fifty ended in another state."}, "notes": ["A learned potential took the relaxation's first steps, and DFT finished it. No distortion of lower symmetry was looked for, except any that an order of spins or orbitals brings, so the crystal may be unstable against one.", "The hull is built from a list of measured and predicted phases of these elements, in the same method. Most of those were relaxed by a learned potential and then loosely by DFT, which in a few left the potential's cell as it was.", "In our tests the cohesive energies of 22 transition metals missed by 0.4 eV per atom on average, and a compound carries its elements' errors in proportion.", "The states at the Fermi level are averaged over about 0.1 eV.", "A label such as Ti1 counts that element's sites, in the structure's order.", "The formation energy is relative to ω-Ti (lower in r²SCAN than its usual form), graphite and black P (measured enthalpies usually start from red P or else from white P, which lies higher).", "Our list of phases has no other structure of this formula, so none was compared."], "structure": {"cell": {"a": 3.132, "c": 21.348}, "sites": [["Ti", "4e", 0, 0, 0.1687], ["Ti", "4f", "1/3", "2/3", 0.0562], ["C", "2a", 0, 0, 0], ["C", "4f", "1/3", "2/3", 0.6174], ["P", "2c", "1/3", "2/3", 0.25]], "relaxed_in": "r²SCAN", "before_relaxation": {"source": "a calculated one from the Open Quantum Materials Database", "space_group": "P6_3/mmc", "cell": {"a": 3.132, "c": 21.403}, "sites": [["Ti", "4e", 0, 0, 0.1684], ["Ti", "4f", "1/3", "2/3", 0.0563], ["C", "2a", 0, 0, 0], ["C", "4f", "1/3", "2/3", 0.6168], ["P", "2c", "1/3", "2/3", 0.25]]}}, "values": {"formation_energy_eV_per_atom": -1.062, "energy_above_hull_meV_per_atom": 2, "cohesive_energy_eV_per_atom": 6.68, "band_gap_eV": 0.0, "states_at_fermi_level_per_eV_per_atom": 0.31, "unenhanced_sommerfeld_coefficient_mJ_per_K2_per_mol_of_atoms": 0.72, "density_g_per_cm3": 4.73, "volume_Å3_per_atom": 11.34, "magnetic_order": "none", "dimensions_of_bonding": 3, "is_polar": false, "nearest_neighbours_Å": {"Ti–C": 2.11, "Ti–P": 2.51}, "neighbours": {"Ti1": "3 C at 2.11 Å, 3 P at 2.51 Å and 10 Ti (3 at 3.01, 6 at 3.13 and 1 at 3.47 Å) [TiC₃P₃ octahedron, angles 77 to 96°]", "Ti2": "6 C (3 at 2.17 and 3 at 2.23 Å) and 12 Ti (6 at 3.01 and 6 at 3.13 Å) [TiC₆ octahedron]", "C1": "6 Ti at 2.17 Å", "C2": "6 Ti (3 at 2.11 and 3 at 2.23 Å)", "P": "6 Ti at 2.51 Å"}, "lowest_mixture_of_other_formulas": [{"formula": "TiC", "space_group": "Fm-3m", "share_of_atoms": 0.75, "formation_energy_eV_per_atom": -0.98, "structure_is_from": "the Materials Project"}, {"formula": "TiP", "space_group": "P6_3/mmc", "share_of_atoms": 0.25, "formation_energy_eV_per_atom": -1.314, "structure_is_from": "the Materials Project"}], "energy_above_that_mixture_meV_per_atom": 2}, "notes_on_the_results": {"notes": ["Through its 3 C and 3 P, Ti1 shares a face with 1 Ti, edges with 9 Ti, and corners with 9 Ti (Ti–C/P–Ti 138 to 175°). Through its 6 C, Ti2 shares edges with 12 Ti, and corners with 6 Ti (Ti–C–Ti 175 to 180°).", "No lower state came from starting with parallel spins."]}, "run_times": {"relaxation_and_ground_state": ["The learned potential PET-MAD, first guess at the structure, which DFT may not use (16 atoms): 13 s on 4 vCPUs (AMD EPYC).", "r²SCAN single point, 5 runs (16 atoms): from 17 s (242 k-points, spin-polarised, light settings) to 40 s (768 k-points) on 4 vCPUs (Intel Xeon), summing to 2.1 min.", "r²SCAN relaxation, 2 runs (16 atoms): 7 s (288 k-points, 7 steps) and 15 s (768 k-points, 4 steps) on 16 vCPUs.", "r²SCAN single point with band energies (16 atoms, 338 k-points, bands at 116 k-points): 8 s on 16 vCPUs (AMD EPYC).", "Together these used 17 vCPU-minutes."]}}